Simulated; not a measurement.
{"formula": "Ca2NiSi2", "space_group": "C2/m", "property": "relaxed structure and formation energy", "method": {"name": "r²SCAN", "program": "dft", "known_error": "On alloys and other crystals with few anions or none in our tests, it missed measured formation enthalpies by 0.05 eV per atom and volumes by 1.5% on average. Its competing phases and elements may have used any of our builds. Put on one zero, their energies agreed within 0.13 meV per atom in nine of ten, but about one magnetic run in fifty ended in another state."}, "notes": ["A learned potential took the relaxation's first steps, and DFT finished it. No distortion of lower symmetry was looked for, except any that an order of spins or orbitals brings, so the crystal may be unstable against one.", "The hull is built from a list of measured and predicted phases of these elements, in the same method. Most of those were relaxed by a learned potential and then loosely by DFT, which in a few left the potential's cell as it was.", "In our tests the cohesive energies of 22 transition metals missed by 0.4 eV per atom on average, and a compound carries its elements' errors in proportion.", "The states at the Fermi level are averaged over about 0.1 eV.", "A label such as Ca1 counts that element's sites, in the structure's order.", "The formation energy is relative to fcc Ca, ferromagnetic fcc Ni and diamond Si.", "Our list of phases has no other structure of this formula, so none was compared."], "values": {"formation_energy_eV_per_atom": -0.526, "energy_above_hull_meV_per_atom": 87, "cohesive_energy_eV_per_atom": 4.16, "band_gap_eV": 0.0, "states_at_fermi_level_per_eV_per_atom": 0.49, "unenhanced_sommerfeld_coefficient_mJ_per_K2_per_mol_of_atoms": 1.15, "density_g_per_cm3": 3.11, "volume_Å3_per_atom": 20.84, "magnetic_order": "none", "dimensions_of_bonding": 3, "is_polar": false, "nearest_neighbours_Å": {"Ni–Si": 2.31, "Ca–Si": 2.93}, "neighbours": {"Ca1": "6 Si at 2.93 to 3.25 Å, 2 Ni at 2.98 Å and 5 Ca (2 at 3.57, 1 at 3.75 and 2 at 3.84 Å)", "Ca2": "7 Si at 3.05 to 3.22 Å, 4 Ni (3 at 3.12 and 1 at 3.17 Å) and 2 Ca at 3.84 Å", "Ni": "3 Si (2 at 2.31 and 1 at 2.32 Å) and 6 Ca (2 at 2.98, 3 at 3.12 and 1 at 3.17 Å)", "Si1": "2 Ni at 2.31 Å, 1 Si at 2.37 Å and 6 Ca at 2.93 to 3.22 Å", "Si2": "1 Ni at 2.32 Å, 1 Si at 2.47 Å (Ni–Si–Si 116°) and 7 Ca at 2.99 to 3.25 Å"}, "lowest_mixture_of_other_formulas": [{"formula": "CaNi2Si2", "space_group": "I4/mmm", "share_of_atoms": 0.5, "formation_energy_eV_per_atom": -0.653, "structure_is_from": "the Materials Project"}, {"formula": "Ca5Si3", "space_group": "I4/mcm", "share_of_atoms": 0.4, "formation_energy_eV_per_atom": -0.564, "structure_is_from": "the Materials Project"}, {"formula": "CaSi", "space_group": "Cmcm", "share_of_atoms": 0.1, "formation_energy_eV_per_atom": -0.609, "structure_is_from": "the Materials Project"}], "energy_above_that_mixture_meV_per_atom": 87}, "structure": {"cell": {"a": 10.884, "b": 4.042, "c": 10.473, "beta": 115.24}, "sites": [["Ca", "4i", 0.1059, 0, 0.3984], ["Ca", "4i", 0.2905, 0, 0.8515], ["Ni", "4i", 0.4401, 0, 0.1854], ["Si", "4i", 0.0388, 0, 0.91], ["Si", "4i", 0.3988, 0, 0.3854]], "relaxed_in": "r²SCAN", "before_relaxation": {"source": "a calculated one from the Alexandria database", "space_group": "C2/m", "cell": {"a": 10.919, "b": 4.063, "c": 10.527, "beta": 115.6}, "sites": [["Ca", "4i", 0.1059, 0, 0.3985], ["Ca", "4i", 0.2902, 0, 0.851], ["Ni", "4i", 0.4391, 0, 0.1853], ["Si", "4i", 0.0389, 0, 0.9108], ["Si", "4i", 0.3979, 0, 0.3859]]}}, "notes_on_the_results": {"notes": ["No lower state came from starting with parallel or opposed spins."]}, "run_times": {"relaxation_and_ground_state": ["The learned potential PET-OMat, first guess at the structure, which DFT may not use (10 atoms): 6 s on 4 vCPUs (Intel Xeon).", "r²SCAN single point, 2 runs (10 atoms): 12 s (180 k-points, light settings) and 17 s (48 k-points, spin-polarised) on 4 vCPUs (Intel Xeon).", "r²SCAN single point, 9 runs: from 6 s (10 atoms, 180 k-points, spin-polarised, light settings) to 32 s (20 atoms, 90 k-points, spin-polarised, light settings) on 16 vCPUs, summing to 2.2 min.", "r²SCAN relaxation, 2 runs (10 atoms): 13 s (200 k-points, 5 steps) and 16 s (480 k-points, 4 steps) on 16 vCPUs (Intel Xeon).", "r²SCAN single point with band energies (10 atoms, 240 k-points, bands at 282 k-points): 9 s on 16 vCPUs (AMD EPYC).", "Together these used 47 vCPU-minutes."]}}